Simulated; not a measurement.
{"formula": "Hf3Al3C", "space_group": "Fd-3m", "property": "relaxed structure and formation energy", "method": {"name": "r²SCAN", "program": "dft", "known_error": "On alloys and other crystals with few anions or none in our tests, it missed measured formation enthalpies by 0.05 eV per atom and volumes by 1.5% on average. Its competing phases and elements may have used any of our builds. Put on one zero, their energies agreed within 0.13 meV per atom in nine of ten, but about one magnetic run in fifty ended in another state."}, "notes": ["A learned potential took the relaxation's first steps, and DFT finished it. No distortion of lower symmetry was looked for, except any that an order of spins or orbitals brings, so the crystal may be unstable against one.", "The values with spin–orbit coupling rest on a further run, with no atom moved. All the others leave it out.", "The hull is built from a list of measured and predicted phases of these elements, in the same method. Most of those were relaxed by a learned potential and then loosely by DFT, which in a few left the potential's cell as it was.", "In our tests the cohesive energies of 22 transition metals missed by 0.4 eV per atom on average, and a compound carries its elements' errors in proportion.", "The states at the Fermi level are averaged over about 0.1 eV.", "A label such as Al1 counts that element's sites, in the structure's order.", "The formation energy is relative to hcp Hf, fcc Al and graphite.", "Our list of phases has no other structure of this formula, so none was compared."], "values": {"formation_energy_eV_per_atom": -0.59, "energy_above_hull_meV_per_atom": 84, "cohesive_energy_eV_per_atom": 5.94, "band_gap_eV": 0.0, "states_at_fermi_level_per_eV_per_atom": 0.66, "unenhanced_sommerfeld_coefficient_mJ_per_K2_per_mol_of_atoms": 1.56, "density_g_per_cm3": 9.1, "volume_Å3_per_atom": 16.38, "magnetic_order": "none", "formation_energy_with_spin_orbit_eV_per_atom": -0.594, "band_gap_with_spin_orbit_eV": 0.0, "states_at_fermi_level_with_spin_orbit_per_eV_per_atom": 0.66, "dimensions_of_bonding": 3, "is_polar": false, "nearest_neighbours_Å": {"Hf–C": 2.28, "Al–Al": 2.67}, "neighbours": {"Hf": "2 C at 2.28 Å (143° apart), 6 Al (2 at 2.86 and 4 at 3.18 Å) and 8 Hf (4 at 3.19 and 4 at 3.26 Å)", "Al1": "6 Al at 2.67 Å and 6 Hf at 3.18 Å [icosahedron]", "Al2": "6 Al (3 at 2.67 and 3 at 2.96 Å) and 6 Hf (3 at 2.86 and 3 at 3.18 Å)", "C": "6 Hf at 2.28 Å [CHf₆ octahedron]"}, "lowest_mixture_of_other_formulas": [{"formula": "Hf3AlC2", "space_group": "P6_3/mmc", "share_of_atoms": 0.429, "formation_energy_eV_per_atom": -0.898, "structure_is_by_analogy": true}, {"formula": "HfAl2", "space_group": "P6_3/mmc", "share_of_atoms": 0.386, "formation_energy_eV_per_atom": -0.512, "structure_is_from": "the Materials Project"}, {"formula": "Hf6Al7", "space_group": "R-3m", "share_of_atoms": 0.186, "formation_energy_eV_per_atom": -0.489, "structure_is_from": "Alexandria"}], "energy_above_that_mixture_meV_per_atom": 84}, "structure": {"origin_choice": 2, "cell": {"a": 12.241}, "sites": [["Hf", "48f", 0.4406, 0.125, 0.125], ["Al", "16c", 0, 0, 0], ["Al", "32e", 0.2105, 0.2105, 0.2105], ["C", "16d", 0.5, 0.5, 0.5]], "relaxed_in": "r²SCAN", "before_relaxation": {"source": "a calculated one from the Alexandria database", "space_group": "Fd-3m", "origin_choice": 2, "cell": {"a": 12.298}, "sites": [["Hf", "48f", 0.4416, 0.125, 0.125], ["Al", "16c", 0, 0, 0], ["Al", "32e", 0.2102, 0.2102, 0.2102], ["C", "16d", 0.5, 0.5, 0.5]]}}, "notes_on_the_results": {"notes": ["No lower state came from starting with parallel or opposed spins. The first, coarse run had moments, which died in the relaxation."]}, "run_times": {"relaxation_and_ground_state": ["The learned potential PET-MAD, first guess at the structure, which DFT may not use (28 atoms): 11 s on 4 vCPUs (AMD EPYC).", "r²SCAN single point (28 atoms, 3×3×3 k-mesh, spin-polarised): 3 s on one H100 GPU.", "r²SCAN single point, 11 runs: from 14 s (28 atoms, 4×4×4 k-mesh, light settings) to 5.3 min (56 atoms, 32 k-points, spin-polarised, light settings) on 4 vCPUs, summing to 15 min.", "r²SCAN relaxation, 2 runs (28 atoms, 5×5×5 k-mesh, spin-polarised, 5 steps): 32 to 36 s each on 16 vCPUs.", "r²SCAN single point with band energies (28 atoms, 5×5×5 k-mesh, bands at 29 k-points): 15 s on 16 vCPUs (AMD EPYC).", "r²SCAN single point with density of states (28 atoms, 4×4×4 k-mesh, 8×8×8 k-mesh for the density of states): 31 s on 4 vCPUs (Intel Xeon Platinum 8488C).", "r²SCAN+SOC single point with density of states (28 atoms, 4×4×4 k-mesh, 8×8×8 k-mesh for the density of states): 4 s on one H100 GPU.", "Together these used 83 vCPU-minutes and 7 s of an H100."]}}